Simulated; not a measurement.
{"formula": "C10H8N2", "space_group": "P2_1/c", "property": "band gap", "method": {"name": "HSE06, without phonons or spin–orbit coupling, but for the values that name the coupling", "program": "dft", "known_error": "In our tests on crystals of molecules or rare-gas atoms, HSE06's gap was 2 to 4.6 eV narrower than our G₀W₀'s and 3.8 narrower than one measured band gap, though 0.3 above one edge of absorption."}, "structure": {"cell": {"a": 3.834, "b": 9.19, "c": 11.444, "beta": 92.13}, "sites": [["C", "4e", 0.0138, 0.1488, 0.4646], ["C", "4e", 0.03, 0.1964, 0.9257], ["C", "4e", 0.1314, 0.6098, 0.9306], ["C", "4e", 0.1441, 0.0356, 0.3965], ["C", "4e", 0.4167, 0.104, 0.2043], ["H", "4e", 0.0864, 0.6836, 0.6623], ["H", "4e", 0.1061, 0.6259, 0.5146], ["H", "4e", 0.2411, 0.6933, 0.8761], ["H", "4e", 0.2998, 0.1586, 0.9224], ["N", "4e", 0.2928, 0.0701, 0.2923]], "relaxed_in": "r²SCAN+rVV10", "starting_structure": "a measured one from the Crystallography Open Database"}, "values": {"band_gap_eV": 4.03, "gap_type": "direct", "valence_top_at": "Γ", "conduction_bottom_at": "Γ", "least_direct_gap_eV": 4.03, "band_gap_with_spin_orbit_eV": 4.03}, "ground_state": {"method": "r²SCAN+rVV10", "program": "dft", "energy_above_hull_meV_per_atom": 323, "band_gap_eV": 3.29, "magnetic_order": "none"}, "notes_on_the_results": {"notes": ["Spin–orbit coupling doesn't change the gap in r²SCAN on this structure, and so is taken not to change HSE06's.", "The remaining notes are on the crystal's structure and ground state.", "Its volume ends 6% smaller than in the measured structure from which it began. The calculation leaves out thermal and zero-point expansion."]}, "run_times": {"this_property": ["HSE06 single point with band energies (40 atoms, 12 k-points, bands at 4 k-points): 13 s on 16 vCPUs (Intel Xeon).", "r²SCAN single point (40 atoms, 24 k-points): 7 s on 4 vCPUs (Intel Xeon).", "r²SCAN single point (40 atoms, 96 k-points): 13 s on 16 vCPUs (Intel Xeon).", "r²SCAN single point with band energies, 2 runs (40 atoms, 24 k-points): 6 s (bands at 5 k-points) and 16 s (bands at 68 k-points) on 16 vCPUs (Intel Xeon).", "r²SCAN+SOC single point with band energies (40 atoms, 24 k-points, with a search for the band edges over many further k-points): 26 s on 16 vCPUs (Intel Xeon).", "Together these used 20 vCPU-minutes.", "Of these, the runs added for a study of the band edges with spin–orbit coupling (methods run: r²SCAN, r²SCAN+SOC) used 17 vCPU-minutes.", "A calculation may also rest on runs that weren't added for it."]}}